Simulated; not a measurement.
{"formula": "Ca2Zn15Ga2", "space_group": "R-3m", "property": "relaxed structure and formation energy", "method": {"name": "r²SCAN", "program": "dft", "known_error": "On alloys and other crystals with few anions or none in our tests, it missed measured formation enthalpies by 0.05 eV per atom and volumes by 1.5% on average. Its competing phases and elements may have used any of our builds. Put on one zero, their energies agreed within 0.13 meV per atom in nine of ten, but about one magnetic run in fifty ended in another state."}, "notes": ["A learned potential took the relaxation's first steps, and DFT finished it. No distortion of lower symmetry was looked for, except any that an order of spins or orbitals brings, so the crystal may be unstable against one.", "The hull is built from a list of measured and predicted phases of these elements, in the same method. Most of those were relaxed by a learned potential and then loosely by DFT, which in a few left the potential's cell as it was.", "The states at the Fermi level are averaged over about 0.1 eV.", "A label such as Zn1 counts that element's sites, in the structure's order.", "The formation energy is relative to fcc Ca, hcp Zn and α-Ga.", "Our list of phases has no other structure of this formula, so none was compared."], "structure": {"cell": {"a": 9.006, "c": 12.978}, "sites": [["Ca", "6c", 0, 0, 0.3365], ["Zn", "9d", 0.5, 0, 0.5], ["Zn", "18f", 0.3039, 0, 0], ["Zn", "18h", 0.1626, 0.8374, 0.4902], ["Ga", "6c", 0, 0, 0.0983]], "relaxed_in": "r²SCAN", "before_relaxation": {"source": "a calculated one from the Alexandria database", "space_group": "R-3m", "cell": {"a": 9.139, "c": 13.184}, "sites": [["Ca", "6c", 0, 0, 0.336], ["Zn", "9d", 0.5, 0, 0.5], ["Zn", "18f", 0.3066, 0, 0], ["Zn", "18h", 0.1605, 0.8395, 0.4895], ["Ga", "6c", 0, 0, 0.0981]]}}, "values": {"formation_energy_eV_per_atom": -0.212, "energy_above_hull_meV_per_atom": 38, "cohesive_energy_eV_per_atom": 1.89, "band_gap_eV": 0.0, "states_at_fermi_level_per_eV_per_atom": 0.22, "unenhanced_sommerfeld_coefficient_mJ_per_K2_per_mol_of_atoms": 0.53, "density_g_per_cm3": 6.56, "volume_Å3_per_atom": 15.99, "magnetic_order": "none", "dimensions_of_bonding": 3, "is_polar": false, "nearest_neighbours_Å": {"Ga–Ga": 2.55, "Zn–Zn": 2.55, "Ca–Ga": 3.09}, "neighbours": {"Ca": "1 Ga at 3.09 Å and 18 Zn at 3.14 to 3.41 Å", "Zn1": "8 Zn (4 at 2.57 and 4 at 2.64 Å), 2 Ga at 2.75 Å and 2 Ca at 3.41 Å [icosahedron]", "Zn2": "8 Zn at 2.57 to 2.74 Å, 2 Ga at 3.02 Å and 2 Ca at 3.14 Å", "Zn3": "8 Zn at 2.55 to 2.70 Å, 1 Ga at 2.85 Å and 3 Ca (1 at 3.23, 1 at 3.38 and 1 at 3.39 Å) [distorted icosahedron]", "Ga": "1 Ga at 2.55 Å, 12 Zn (3 at 2.75, 3 at 2.85 and 6 at 3.02 Å) and 1 Ca at 3.09 Å"}, "lowest_mixture_of_other_formulas": [{"formula": "Ca4Zn51", "space_group": "R-3", "share_of_atoms": 0.744, "formation_energy_eV_per_atom": -0.196, "structure_is_from": "the Materials Project"}, {"formula": "CaZn2Ga2", "space_group": "I4/mmm", "share_of_atoms": 0.241, "formation_energy_eV_per_atom": -0.409, "structure_is_from": "Alexandria"}, {"formula": "CaZnGa3", "space_group": "I-4m2", "share_of_atoms": 0.015, "formation_energy_eV_per_atom": -0.438, "structure_is_from": "Alexandria"}], "energy_above_that_mixture_meV_per_atom": 38}, "notes_on_the_results": {"notes": ["The relaxed crystal is itself among the listed phases, one from Alexandria.", "No lower state came from starting with parallel spins.", "Its electrons could fill whole bands, but these overlap the next by at least 0.81 eV."]}, "run_times": {"relaxation_and_ground_state": ["The learned potential PET-MAD, first guess at the structure, which DFT may not use (19 atoms): 12 s on 4 vCPUs (AMD EPYC).", "r²SCAN single point, 5 runs (19 atoms): from 11 s (112 k-points, light settings) to 76 s (400 k-points) on 4 vCPUs, summing to 2.3 min.", "r²SCAN relaxation (19 atoms, 112 k-points, 5 steps): 9 s on 16 vCPUs (AMD EPYC).", "r²SCAN relaxation (19 atoms, 400 k-points, 5 steps): 4 s on one H100 GPU.", "r²SCAN single point with band energies (19 atoms, 175 k-points, bands at 98 k-points): 2.2 min on 4 vCPUs (Intel Xeon Platinum 8259CL).", "Together these used 21 vCPU-minutes and 4 s of an H100."]}}